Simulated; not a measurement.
{"material": "amorphous SiTiO₄ on monolayer WS₂", "family": "amorphous insulators on monolayer channels", "design": {"channel": "WS2", "host": "Si", "guest": "Ti", "share": 0.5, "nitrogen": 0}, "what": "one cell of amorphous SiTiO₄", "formula": "Ti18O72Si18", "method": "Quenched from the melt with the learned potential PET-MAD, which also gave the vibrations, and relaxed with its cell in r²SCAN (our DFT code). The gap with vibrations is from one snapshot, so its difference from the gap at rest is noisy. A gap is at Γ. It passes over one filled level for every 20 anions, and up to as many empty ones that are spread over fewer than ten atoms. The optical permittivity is from r²SCAN in VASP.", "check_against_measurements": {"summary": "This method failed its check, against 20 barriers for holes by photoemission on MoS₂ and WS₂ of one or more layers. A change of insulator was 1.31 eV off (root mean square), where 0.5 was allowed and predicting no change gives 1.28. The values were 1.0 eV off, and the worst, one each of TiO₂ and ZnO, 2.5 eV. Three changes of channel on silica were 0.95 eV off, against 0.57. Six conduction edges by internal photoemission were from 0.4 eV too low to 1.4 eV too high. These figures are from before hydrogen was tethered to the anions in the melt. The channel's gap, which the barrier for electrons subtracts, is unchecked, as are the density, the permittivity and the bonds.", "properties": {}}, "caveats": ["By our own rule, a cell is partly crystallised if its cations' strongest Bragg peak is over half a perfect crystal's. Glassy ones have 0.15 to 0.4 of it, and some lie between.", "The hybrid's gaps of these glasses can miss those of real films by about 2 eV either way. Silica's is 9.9 eV against a measured 8.9 (Afanas'ev and Stesmans, 2000)."], "quench_ps": 13.8, "partly_crystallised": false, "density_g_cm3": 2.361, "optical_permittivity_zz": 2.823, "gap_ev": {"r2scan": 3.884, "hse06": 4.99, "dielectric_dependent_pbe0": 6.995, "dielectric_dependent_pbe0_with_vibrations": 6.687}, "cations": {"Si": {"anions_around": 4.0, "median_bond_angstrom": 1.621}, "Ti": {"anions_around": 4.722, "median_bond_angstrom": 1.834}}, "largest_force_left_ev_angstrom": 0.03, "structure_from_learned_potential": {"lattice_angstrom": [[12.058, 0.0, 0.0], [0.0, 12.058, 0.0], [0.0, 0.0, 12.058]], "sites_fractional": [["O", 0.8569, 0.4936, 0.7084], ["O", 0.0804, 0.1945, 0.5534], ["Si", 0.9513, 0.2472, 0.2869], ["O", 0.1027, 0.9192, 0.2171], ["O", 0.4046, 0.2792, 0.1833], ["O", 0.0781, 0.5429, 0.1419], ["O", 0.4581, 0.0131, 0.7629], ["O", 0.9918, 0.7462, 0.2984], ["O", 0.6476, 0.4988, 0.0265], ["Ti", 0.0967, 0.9438, 0.7893], ["O", 0.9678, 0.0243, 0.8106], ["Ti", 0.9848, 0.8843, 0.3389], ["O", 0.8712, 0.5898, 0.0556], ["O", 0.2326, 0.0662, 0.1264], ["O", 0.4706, 0.2232, 0.8023], ["O", 0.149, 0.6577, 0.6197], ["O", 0.7123, 0.6358, 0.4273], ["O", 0.1189, 0.5441, 0.3832], ["Ti", 0.7622, 0.9578, 0.306], ["O", 0.5292, 0.5678, 0.5164], ["O", 0.127, 0.9952, 0.6462], ["O", 0.4056, 0.6579, 0.0661], ["Ti", 0.2578, 0.0929, 0.9863], ["Si", 0.3596, 0.3378, 0.0706], ["Ti", 0.3193, 0.0003, 0.7055], ["Si", 0.7061, 0.1647, 0.9798], ["O", 0.2204, 0.8349, 0.0482], ["O", 0.9176, 0.2055, 0.4092], ["Ti", 0.4405, 0.3692, 0.7781], ["O", 0.4067, 0.0785, 0.9611], ["Ti", 0.7369, 0.6163, 0.9961], ["Ti", 0.2927, 0.7175, 0.9823], ["Ti", 0.1827, 0.3155, 0.8779], ["Si", 0.7128, 0.1953, 0.226], ["Si", 0.1932, 0.2298, 0.6179], ["O", 0.257, 0.3992, 0.3157], ["O", 0.0517, 0.9631, 0.0017], ["O", 0.0149, 0.7627, 0.0863], ["O", 0.2834, 0.251, 0.9973], ["Si", 0.5003, 0.3394, 0.2628], ["O", 0.2535, 0.1485, 0.3412], ["O", 0.6686, 0.737, 0.054], ["Ti", 0.9607, 0.6413, 0.1626], ["Si", 0.0503, 0.9814, 0.5368], ["O", 0.7096, 0.1008, 0.3215], ["O", 0.9028, 0.7066, 0.715], ["O", 0.0137, 0.3648, 0.294], ["Si", 0.4934, 0.1023, 0.8584], ["Si", 0.1607, 0.5001, 0.0457], ["O", 0.3185, 0.5272, 0.4786], ["Si", 0.9473, 0.1806, 0.5371], ["O", 0.6208, 0.0934, 0.902], ["O", 0.494, 0.4696, 0.2315], ["Si", 0.097, 0.8677, 0.0903], ["O", 0.5654, 0.4364, 0.8308], ["O", 0.9141, 0.5554, 0.3039], ["O", 0.2864, 0.1347, 0.6438], ["O", 0.0985, 0.8061, 0.7523], ["Ti", 0.8444, 0.6873, 0.3812], ["Ti", 0.2648, 0.7308, 0.6944], ["O", 0.837, 0.2493, 0.2165], ["O", 0.1107, 0.1692, 0.93], ["O", 0.1951, 0.6072, 0.9736], ["O", 0.256, 0.3074, 0.5287], ["O", 0.0899, 0.0036, 0.4072], ["O", 0.4722, 0.3665, 0.0044], ["Ti", 0.8495, 0.4061, 0.5882], ["Si", 0.2503, 0.5257, 0.3642], ["O", 0.6789, 0.2947, 0.9585], ["O", 0.1033, 0.4117, 0.9594], ["O", 0.2764, 0.4418, 0.0909], ["O", 0.1511, 0.2862, 0.7324], ["O", 0.8951, 0.9716, 0.2447], ["Ti", 0.1529, 0.0709, 0.2632], ["O", 0.3737, 0.6351, 0.656], ["Si", 0.8038, 0.6182, 0.7286], ["Si", 0.5949, 0.3991, 0.9571], ["O", 0.428, 0.4215, 0.64], ["Si", 0.4114, 0.5376, 0.5727], ["O", 0.311, 0.6141, 0.2823], ["Si", 0.6611, 0.5699, 0.5318], ["O", 0.3113, 0.7478, 0.8394], ["O", 0.8373, 0.1394, 0.96], ["O", 0.7, 0.6332, 0.6438], ["O", 0.3059, 0.3961, 0.8422], ["Ti", 0.4422, 0.6098, 0.2036], ["O", 0.3093, 0.8667, 0.6384], ["O", 0.8317, 0.8536, 0.4012], ["Ti", 0.3078, 0.2822, 0.3908], ["O", 0.9331, 0.0475, 0.5553], ["O", 0.6639, 0.8858, 0.2214], ["O", 0.9297, 0.6576, 0.5034], ["O", 0.8722, 0.2571, 0.6163], ["O", 0.235, 0.9997, 0.841], ["O", 0.6824, 0.136, 0.1089], ["O", 0.6242, 0.294, 0.2446], ["Si", 0.0034, 0.477, 0.3685], ["O", 0.4576, 0.3055, 0.3858], ["O", 0.0222, 0.8512, 0.5184], ["Si", 0.6685, 0.7553, 0.1875], ["O", 0.5575, 0.6983, 0.2401], ["O", 0.0412, 0.1629, 0.2298], ["O", 0.7879, 0.7072, 0.2286], ["Ti", 0.9791, 0.087, 0.942], ["O", 0.956, 0.436, 0.4882], ["O", 0.7527, 0.6294, 0.8511], ["Ti", 0.0137, 0.7216, 0.6116], ["O", 0.715, 0.4445, 0.5339]]}, "structure_after_r2scan": {"lattice_angstrom": [[11.666, 0.213, -0.101], [0.213, 12.381, 0.094], [-0.101, 0.094, 12.273]], "sites_fractional": [["O", 0.8599, 0.4927, 0.7022], ["O", 0.0827, 0.1976, 0.5564], ["Si", 0.9555, 0.2499, 0.286], ["O", 0.115, 0.915, 0.2231], ["O", 0.4016, 0.2791, 0.188], ["O", 0.0664, 0.5434, 0.1406], ["O", 0.4742, 0.0172, 0.7702], ["O", 0.9966, 0.7451, 0.302], ["O", 0.6436, 0.5036, 0.0273], ["Ti", 0.1017, 0.9457, 0.7742], ["O", 0.9717, 0.0187, 0.8158], ["Ti", 0.989, 0.8814, 0.3339], ["O", 0.8649, 0.602, 0.0506], ["O", 0.2408, 0.0668, 0.129], ["O", 0.4623, 0.2276, 0.803], ["O", 0.151, 0.6638, 0.6195], ["O", 0.7055, 0.6488, 0.4224], ["O", 0.1153, 0.542, 0.3751], ["Ti", 0.7573, 0.9505, 0.29], ["O", 0.5237, 0.5709, 0.5107], ["O", 0.1253, 0.9944, 0.6358], ["O", 0.3998, 0.6399, 0.0684], ["Ti", 0.2586, 0.097, 0.9908], ["Si", 0.355, 0.3377, 0.0761], ["Ti", 0.3327, 0.997, 0.7136], ["Si", 0.7106, 0.1726, 0.9842], ["O", 0.2205, 0.8263, 0.0499], ["O", 0.9204, 0.2137, 0.4067], ["Ti", 0.4363, 0.3727, 0.7796], ["O", 0.4103, 0.0848, 0.9595], ["Ti", 0.7278, 0.6187, 0.9862], ["Ti", 0.2848, 0.7053, 0.9852], ["Ti", 0.1815, 0.3183, 0.8801], ["Si", 0.717, 0.1879, 0.2234], ["Si", 0.1992, 0.2245, 0.6226], ["O", 0.2615, 0.395, 0.3275], ["O", 0.0503, 0.9701, 0.0214], ["O", 0.0109, 0.7695, 0.0946], ["O", 0.2818, 0.2542, 0.0007], ["Si", 0.5005, 0.3333, 0.2668], ["O", 0.2614, 0.1434, 0.3472], ["O", 0.6599, 0.7376, 0.0465], ["Ti", 0.9514, 0.6499, 0.1626], ["Si", 0.0451, 0.9817, 0.5285], ["O", 0.7144, 0.0924, 0.315], ["O", 0.9036, 0.7003, 0.7138], ["O", 0.0074, 0.3687, 0.289], ["Si", 0.497, 0.1107, 0.8592], ["Si", 0.1477, 0.4981, 0.0453], ["O", 0.3088, 0.527, 0.487], ["Si", 0.9467, 0.1852, 0.5332], ["O", 0.6289, 0.1078, 0.9016], ["O", 0.4966, 0.4614, 0.2386], ["Si", 0.0985, 0.8675, 0.0989], ["O", 0.5601, 0.4341, 0.8395], ["O", 0.906, 0.5618, 0.3035], ["O", 0.2908, 0.124, 0.6456], ["O", 0.099, 0.8087, 0.7466], ["Ti", 0.8437, 0.6928, 0.38], ["Ti", 0.2669, 0.7332, 0.7009], ["O", 0.8409, 0.2425, 0.2118], ["O", 0.1139, 0.1669, 0.9304], ["O", 0.1816, 0.6029, 0.9739], ["O", 0.2675, 0.2986, 0.537], ["O", 0.0888, 0.0023, 0.4033], ["O", 0.4699, 0.3695, 0.0148], ["Ti", 0.8526, 0.4092, 0.5829], ["Si", 0.2513, 0.5203, 0.3679], ["O", 0.6828, 0.301, 0.9714], ["O", 0.0938, 0.4108, 0.9597], ["O", 0.2661, 0.4386, 0.0959], ["O", 0.1605, 0.2783, 0.7365], ["O", 0.8952, 0.9595, 0.2317], ["Ti", 0.1635, 0.0684, 0.2668], ["O", 0.3771, 0.6373, 0.6573], ["Si", 0.8036, 0.6141, 0.7235], ["Si", 0.5923, 0.4025, 0.9657], ["O", 0.4312, 0.4282, 0.6438], ["Si", 0.4095, 0.5409, 0.5753], ["O", 0.3143, 0.6048, 0.2877], ["Si", 0.6601, 0.578, 0.5233], ["O", 0.3107, 0.7353, 0.8453], ["O", 0.8456, 0.1479, 0.9628], ["O", 0.6987, 0.6345, 0.6357], ["O", 0.3004, 0.4027, 0.8477], ["Ti", 0.4441, 0.5993, 0.2055], ["O", 0.3178, 0.8655, 0.6539], ["O", 0.8276, 0.8562, 0.3923], ["Ti", 0.3116, 0.2749, 0.3991], ["O", 0.9291, 0.0559, 0.5478], ["O", 0.6505, 0.8829, 0.2093], ["O", 0.9282, 0.6639, 0.5021], ["O", 0.8683, 0.262, 0.6084], ["O", 0.2385, 0.9972, 0.8383], ["O", 0.6854, 0.1334, 0.1076], ["O", 0.6268, 0.2857, 0.2444], ["Si", 0.9985, 0.4773, 0.3626], ["O", 0.4647, 0.2961, 0.3887], ["O", 0.0162, 0.8556, 0.5152], ["Si", 0.6628, 0.7557, 0.1775], ["O", 0.5579, 0.6918, 0.2327], ["O", 0.0514, 0.1662, 0.2354], ["O", 0.7908, 0.7159, 0.2215], ["Ti", 0.9848, 0.0835, 0.9433], ["O", 0.9591, 0.438, 0.4831], ["O", 0.7469, 0.6232, 0.8421], ["Ti", 0.0121, 0.7271, 0.6109], ["O", 0.7183, 0.4555, 0.5219]]}, "run_times": ["r²SCAN and HSE06 on the channel in our DFT code, 2 runs (3 to 12 atoms): 22 to 28 s each on 16 vCPUs (AMD EPYC, Intel Xeon).", "melt, quench and vibrations of the glass with PET-MAD, 6 runs (108 atoms): 1,523 to 1,794 s each on 4 vCPUs (AMD EPYC).", "r²SCAN relaxation of the glass in our DFT code, 6 runs (108 atoms): 120 to 545 s each on 16 vCPUs (AMD EPYC, Intel Xeon).", "levels of the glass in our DFT code, once with HSE06 and twice with dielectric-dependent PBE0, 6 runs (108 atoms): 301 to 599 s each on 16 vCPUs (AMD EPYC, Intel Xeon).", "melt and quench of the film with PET-MAD, 16 runs (132 atoms): 2,053 to 3,005 s each on 4 vCPUs (AMD EPYC).", "relaxation of the sheet on the film with PET-MAD and D3, 16 runs (168 atoms): 246 to 609 s each on 4 vCPUs (AMD EPYC, Intel Xeon).", "r²SCAN+rVV10 relaxation of the stack in our DFT code, 16 runs (168 atoms): 70 to 184 s each on 16 vCPUs (AMD EPYC, Intel Xeon)."]}